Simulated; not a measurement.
{"formula": "SrIr3Cu2", "space_group": "P6/mmm", "property": "a calculation that gave no result", "of": {"calculation": "magnetocrystalline anisotropy", "settings": {"functional": "r2SCAN", "self-consistent": false}}, "method": {"name": "magnetocrystalline anisotropy, for the crystal as relaxed in r²SCAN", "program": "dft"}, "notes": ["The remaining notes are on the crystal's structure and ground state.", "The magnetic orders were compared without spin–orbit coupling, which is strong on Ir, and can change which is lowest."], "caution": "The crystal's structure or ground state is in some doubt; see the notes after the results.", "structure": {"cell": {"a": 5.305, "c": 4.124}, "sites": [["Sr", "1a", 0, 0, 0], ["Ir", "3g", 0.5, 0, 0.5], ["Cu", "2c", "1/3", "2/3", 0]], "relaxed_in": "r²SCAN", "starting_structure": "a calculated one from the Alexandria database"}, "ground_state": {"method": "r²SCAN", "program": "dft", "energy_above_hull_meV_per_atom": 64, "magnetic_order": "antiferromagnetic"}, "notes_on_the_results": {"notes": ["The anisotropy is not settled, since the spins' response to spin–orbit coupling could not be solved.", "The remaining notes are on the crystal's structure and ground state.", "DFT often gives a metal weak moments that the real one lacks, so this one's may not be real.", "Spin–orbit coupling takes the ground state's largest spin moment from 0.47 to 0.28 μB."]}, "run_times": {"this_calculation": ["r²SCAN single point with force-theorem magnetic anisotropy, stopped by an error (12 atoms, 245 k-points, spin-polarised): 27 s on 16 vCPUs (AMD EPYC)."]}}